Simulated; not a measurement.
{"material": "amorphous Zn₇₃Ga₁₃Mg₈W₆ oxide", "family": "amorphous oxide semiconductors", "design": {"base": "Zn", "second": "Ga", "second_percent": 13, "third": "W", "third_percent": 6, "fourth": "Mg", "fourth_percent": 8}, "nominal_atomic_percent": {"Ga": 5.95, "Mg": 3.66, "O": 54.23, "W": 2.75, "Zn": 33.41}, "method": "One cell of this glass, which learned potentials quenched from the melt and DFT then relaxed. One cell's values scatter about the glass's. Springs kept the hot anions from pairing. So fast a quench leaves more disorder than a real glass has, and the composition may really crystallise or unmix. VASP then calculated the cells in r²SCAN+rVV10 at one k-point, without spin. A cell counts as relaxed if no force is over 0.15 eV/Å. A learned potential proposes how the ions follow a strain or a field, and directions in which it slides are pinned. That can leave one cell's modulus a fifth too high. The moduli are Voigt's averages, an upper bound. Neighbours are counted within 1.32 times the cation's usual distance to its three nearest anions, and their means are over the cations. The mean bond length averages each kind of bond's median. The formation energy is from the elements' crystals and molecules, whose runs had their own cutoff and k-meshes, with no correction. The electrons' responses are plain r²SCAN's. ε∞ is from our DFT code, by perturbation theory on a 3×3×3 mesh, with the cells as VASP had relaxed them. The ions' part of κ is VASP's, with Born charges from a finite field at one k-point. The spectrum is VASP's, of independent electrons on a 3×3×3 mesh, with the empty bands raised by HSE06's shift. Tauc's line is fitted where α is 30,000 to 200,000 per cm, and no gap is given where it ends well below the cells' lowest transitions. The index is at 633 nm, from our DFT code's ε∞, with that spectrum's dispersion.", "check_against_measurements": {"summary": "Against measurements on dense films and bulk glasses of oxides and oxynitrides, this method's mean error, and its root-mean-square error in a change, were: density 1% low and 5% (45 cases); Young's modulus 18% low and 21% (29 cases); index 1% high and 3% (34 cases); dielectric constant κ 3% low and 37% (76 cases); Tauc gap 13% low and 23% (31 cases, and 1 with no value). Over amorphous materials of all sorts, they were 1% high and 2% for 50 bond lengths, and 1% high and 13% for 53 coordination numbers. No formation energy or thermal conductivity was compared. Those cases had ε∞ from VASP's finite field at one k-point, so the index and κ with our DFT code's ε∞ haven't been compared with measurements.", "properties": {"density": {"bar": "met", "least_change_taken_as_resolved": "12%"}, "Young's modulus": {"bar": "missed, with an error in a change of 21% (23% among films), against a bar of 11% and 64% for predicting no change", "least_change_taken_as_resolved": "26%"}, "refractive index": {"bar": "missed, with an error in a change of 4.1% among films, against a bar of 3.5% and 19% for predicting no change", "least_change_taken_as_resolved": "7%"}, "dielectric constant κ": {"bar": "missed, with an error in a change of 37% (45% among films), against a bar of 15% and 90% for predicting no change", "least_change_taken_as_resolved": "57%"}, "mean bond length": {"bar": "missed, with an error in a change of 2.7% among films, against a bar of 2% and 22% for predicting no change", "least_change_taken_as_resolved": "4%"}, "mean coordination number": {"bar": "missed, with an error in a change of 13% (15% among films), against a bar of 10% and 69% for predicting no change", "least_change_taken_as_resolved": "17%"}}}, "atoms_in_the_cell": {"Ga": 6, "Mg": 4, "O": 55, "W": 3, "Zn": 33}, "density_g_per_cm3": 5.45, "youngs_modulus_gpa": 84.759, "mean_coordination": 4.261, "mean_bond_length_angstrom": 1.949, "formation_energy_ev_per_atom": -1.813, "static_dielectric_constant": 12.598, "refractive_index": 2.024, "bulk_modulus_gpa": 97.152, "shear_modulus_gpa": 31.286, "electronic_dielectric_constant": 3.907, "hse06_gap_between_levels_at_gamma_ev": 2.941, "failures": [], "structure_from_the_learned_potential": {"cubic_cell_side_angstrom": 10.796, "positions_angstrom": {"Ga": [[6.225, 6.274, 8.517], [4.403, 8.404, 2.634], [8.549, 1.302, 0.037], [3.933, 9.896, 5.414], [7.883, 5.47, 2.978], [1.034, 1.231, 4.496]], "Mg": [[1.704, 4.952, 9.148], [5.428, 1.951, 4.772], [3.772, 6.885, 10.706], [3.449, 0.895, 1.868]], "O": [[6.013, 3.322, 6.173], [8.637, 2.763, 6.726], [2.641, 0.979, 7.829], [0.576, 2.904, 5.308], [6.835, 9.147, 8.379], [0.109, 8.788, 3.293], [9.75, 8.204, 8.931], [1.847, 10.42, 1.561], [7.833, 9.871, 2.931], [3.734, 6.144, 5.884], [5.499, 3.945, 0.885], [4.572, 2.031, 3.031], [6.218, 5.684, 3.656], [8.736, 10.647, 9.658], [0.48, 8.82, 6.431], [3.625, 3.615, 8.25], [9.559, 1.256, 1.538], [4.614, 6.955, 8.975], [0.941, 2.4, 10.592], [7.516, 8.88, 0.444], [6.559, 6.429, 6.711], [6.322, 4.47, 9.029], [9.129, 6.704, 2.287], [1.818, 1.84, 2.947], [8.671, 7.881, 4.908], [0.36, 4.226, 2.213], [4.882, 7.108, 1.487], [6.041, 1.347, 8.362], [1.632, 6.758, 8.319], [3.466, 2.813, 5.611], [2.931, 5.079, 10.676], [9.735, 5.76, 7.138], [2.219, 10.781, 5.278], [5.108, 8.647, 4.455], [3.789, 1.633, 0.006], [3.172, 4.954, 3.022], [5.144, 0.361, 5.908], [10.132, 0.493, 4.464], [0.746, 6.098, 4.859], [10.567, 8.654, 0.756], [4.622, 10.065, 1.959], [7.678, 6.868, 9.505], [6.798, 1.124, 0.714], [8.16, 4.337, 1.557], [1.45, 9.714, 8.952], [8.501, 2.82, 9.785], [0.173, 0.581, 7.077], [2.608, 8.042, 3.114], [10.604, 5.24, 10.146], [8.86, 4.88, 4.494], [8.05, 10.361, 5.986], [3.179, 9.082, 6.879], [0.749, 3.632, 8.054], [7.237, 2.123, 3.757], [2.104, 7.782, 0.486]], "W": [[1.277, 8.803, 1.838], [8.155, 8.908, 9.536], [1.506, 10.182, 7.243]], "Zn": [[9.872, 9.445, 5.179], [0.822, 8.009, 9.699], [8.643, 0.9, 3.203], [5.474, 6.682, 5.148], [9.871, 5.215, 1.101], [2.583, 6.339, 4.281], [7.239, 4.246, 10.701], [2.266, 1.505, 9.651], [4.956, 5.298, 2.182], [5.459, 1.201, 10.133], [0.424, 2.199, 1.619], [7.656, 3.465, 5.119], [8.309, 6.34, 6.008], [6.62, 10.7, 7.19], [9.399, 6.152, 8.989], [10.363, 3.24, 9.576], [3.396, 7.243, 7.541], [4.387, 4.383, 6.542], [0.054, 4.339, 4.116], [6.206, 2.557, 2.096], [10.17, 7.042, 3.915], [4.395, 1.812, 7.336], [6.457, 10.19, 1.604], [7.1, 3.024, 7.949], [8.932, 8.626, 1.9], [0.545, 6.834, 6.713], [3.131, 3.151, 3.728], [9.261, 1.056, 6.235], [4.337, 3.786, 10.075], [1.991, 2.774, 6.891], [7.169, 9.203, 4.64], [10.179, 3.886, 6.751], [2.019, 4.715, 1.444]]}}, "structure_relaxed_by_dft": {"cubic_cell_side_angstrom": 10.774, "positions_angstrom": {"Ga": [[6.208, 6.259, 8.51], [4.4, 8.393, 2.623], [8.536, 1.298, 0.02], [3.918, 9.88, 5.383], [7.863, 5.442, 2.967], [1.034, 1.23, 4.478]], "Mg": [[1.746, 4.917, 9.108], [5.422, 1.947, 4.755], [3.756, 6.877, 10.688], [3.424, 0.907, 1.854]], "O": [[5.992, 3.307, 6.167], [8.617, 2.755, 6.723], [2.661, 0.957, 7.809], [0.575, 2.901, 5.298], [6.816, 9.1, 8.35], [0.121, 8.772, 3.317], [9.734, 8.166, 8.909], [1.832, 10.415, 1.555], [7.805, 9.86, 2.928], [3.722, 6.134, 5.865], [5.497, 3.932, 0.887], [4.564, 2.017, 3.019], [6.194, 5.659, 3.652], [8.719, 10.612, 9.633], [0.48, 8.808, 6.424], [3.59, 3.619, 8.222], [9.541, 1.248, 1.527], [4.6, 6.96, 8.964], [0.948, 2.426, 10.581], [7.471, 8.841, 0.438], [6.543, 6.412, 6.7], [6.28, 4.448, 9.014], [9.104, 6.693, 2.286], [1.824, 1.853, 2.93], [8.642, 7.867, 4.893], [0.356, 4.236, 2.207], [4.88, 7.092, 1.478], [6.022, 1.339, 8.347], [1.642, 6.724, 8.303], [3.461, 2.797, 5.591], [2.949, 5.068, 10.65], [9.715, 5.739, 7.12], [2.207, 10.756, 5.262], [5.115, 8.624, 4.442], [3.769, 1.648, 0.004], [3.154, 4.958, 3.01], [5.151, 0.353, 5.878], [10.105, 0.499, 4.453], [0.743, 6.08, 4.86], [10.519, 8.647, 0.772], [4.599, 10.058, 1.938], [7.666, 6.827, 9.514], [6.786, 1.128, 0.706], [8.161, 4.314, 1.545], [1.456, 9.662, 8.953], [8.478, 2.825, 9.747], [0.18, 0.59, 7.09], [2.606, 8.042, 3.118], [10.619, 5.252, 10.128], [8.848, 4.867, 4.486], [8.041, 10.332, 5.989], [3.182, 9.069, 6.866], [0.746, 3.616, 8.043], [7.223, 2.13, 3.754], [2.078, 7.733, 0.515]], "W": [[1.26, 8.793, 1.843], [8.14, 8.872, 9.513], [1.516, 10.158, 7.248]], "Zn": [[9.855, 9.428, 5.162], [0.812, 7.956, 9.69], [8.626, 0.909, 3.198], [5.465, 6.673, 5.136], [9.858, 5.237, 1.089], [2.568, 6.344, 4.266], [7.224, 4.246, 10.678], [2.247, 1.518, 9.615], [4.935, 5.279, 2.169], [5.432, 1.183, 10.114], [0.42, 2.196, 1.619], [7.642, 3.463, 5.124], [8.295, 6.328, 5.996], [6.599, 10.665, 7.187], [9.38, 6.114, 8.967], [10.34, 3.254, 9.565], [3.39, 7.24, 7.519], [4.379, 4.383, 6.52], [0.063, 4.329, 4.102], [6.2, 2.548, 2.089], [10.151, 7.027, 3.912], [4.396, 1.813, 7.298], [6.44, 10.174, 1.586], [7.095, 3.012, 7.948], [8.876, 8.601, 1.894], [0.541, 6.829, 6.711], [3.133, 3.159, 3.711], [9.255, 1.048, 6.241], [4.343, 3.772, 10.047], [1.99, 2.769, 6.875], [7.144, 9.2, 4.638], [10.164, 3.874, 6.731], [2.007, 4.706, 1.422]]}}, "run_times": ["r²SCAN response to a field in our DFT code, 4 runs (97 to 103 atoms): 30 to 34 s each on one H100."]}